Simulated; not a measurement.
{"material": "amorphous Sn₅₅Si₂₈In₁₇ oxide", "nominal_atomic_percent": {"In": 5.83, "O": 65.69, "Si": 9.61, "Sn": 18.87}, "how_its_cells_were_made": "The learned potential PET-MAD-S 1.6 cooled 6 melts of about 101 atoms (starting temperature 3200 to 3900 K) at 71 to 87 K/ps, with its pressure corrected to DFT's, to 45% of their starting temperature, and then to 300 K in a few ps. VASP, in r²SCAN+rVV10 without spin, then relaxed each glass's atoms and volume at 0 K. Springs kept the hot anions from pairing. So fast a quench leaves more disorder than a real glass has, and the composition may really crystallise or unmix.", "cell": "Number 4 of 6. One cell's values scatter about the glass's.", "atoms_in_the_cell": {"In": 6, "O": 67, "Si": 10, "Sn": 19}, "structure": {"method": "A learned potential's quench, last relaxed in r²SCAN+rVV10 by our DFT code.", "cubic_cell_side_angstrom": 11.114, "positions_angstrom": {"In": [[5.04, 3.88, 1.17], [2.78, 0.38, 11.02], [3.24, 1.28, 3.5], [5.78, 7.23, 10.93], [0.92, 10.36, 2.83], [8.22, 2.48, 10.74]], "O": [[8.1, 9.13, 2.53], [8.3, 6.47, 2.54], [4.71, 2.12, 2.38], [2.32, 8.85, 3.35], [1.56, 3.47, 6.21], [10.71, 9.65, 1.42], [0.5, 0.84, 9.39], [6.69, 2.43, 1.02], [4.44, 4.6, 5.39], [2.58, 8.49, 8.15], [10.41, 2.18, 3.55], [4.77, 7.15, 7.21], [9.63, 4.47, 5.19], [1.58, 3.55, 9.61], [5.67, 9.77, 8.25], [7.54, 2.84, 8.76], [7.01, 8.96, 10.66], [4.08, 0.27, 9.4], [9.62, 1.23, 0.39], [7.22, 6.81, 9.17], [4.14, 6.75, 9.72], [5.71, 1.45, 7.46], [10.65, 1.42, 6.5], [0.99, 3.89, 1.02], [2.42, 5.93, 3.27], [3.27, 2.35, 0.18], [7.77, 4.85, 6.81], [2.12, 3.06, 3.66], [3.19, 4.83, 0.41], [8.27, 8.8, 7.58], [9.19, 3.7, 1.38], [2.43, 0.58, 7.03], [1.47, 0.48, 4.36], [0.14, 6.76, 2.26], [9.2, 10.85, 5.16], [2.53, 7.33, 5.7], [2.68, 7.65, 0.99], [0.9, 0.91, 1.19], [4.22, 9.37, 6.23], [6.57, 10.53, 5.74], [0.08, 9.5, 6.81], [10.74, 5.12, 7.59], [6.63, 0.69, 3.31], [8.37, 0.66, 7.54], [4.28, 9.11, 10.96], [6.46, 5.26, 0.3], [7.67, 8.23, 5.17], [8.76, 4.55, 10.11], [9.22, 7.24, 0.13], [5.4, 4.76, 8.55], [9.92, 7.06, 6.11], [1.59, 9.83, 10.56], [5.59, 11.11, 0.98], [9.93, 9.65, 9.6], [5.76, 6.7, 4.54], [4.51, 0.62, 4.98], [3.06, 10.82, 1.94], [6.95, 4.27, 4.43], [8.27, 2.34, 5.61], [7.1, 0.67, 9.75], [2.92, 5.47, 7.74], [5.41, 7.65, 1.83], [4.95, 4.92, 2.84], [1.26, 6.49, 10.2], [10.72, 8.66, 4.01], [5.34, 9.52, 3.58], [0.71, 5.68, 5.1]], "Si": [[10.47, 5.59, 6.04], [3.39, 8.09, 6.79], [2.24, 3.54, 11.07], [5.8, 10.91, 4.4], [8.11, 3.96, 5.51], [9.04, 1.01, 6.11], [7.09, 1.35, 8.26], [5.55, 5.11, 4.29], [5.99, 1.23, 1.91], [4.37, 5.94, 8.3]], "Sn": [[1.22, 5.19, 8.65], [3.94, 8.99, 2.06], [9.67, 8.06, 2.07], [2.6, 8.15, 10.12], [7.37, 4.87, 8.69], [10.86, 10.81, 10.88], [6.8, 7.88, 3.33], [8.53, 8.32, 9.55], [0.66, 2.23, 4.95], [9.52, 8.97, 5.81], [10.72, 2.45, 1.65], [1.23, 7.4, 4.14], [1.73, 5.95, 1.35], [6.43, 8.76, 6.69], [8.43, 5.44, 0.8], [0.68, 0.02, 7.64], [5.7, 10.43, 10.2], [4.31, 0.07, 7.27], [2.55, 4.63, 4.89]]}}, "density": {"method": "The volume that VASP's r²SCAN+rVV10 gave after the learned potential's quench.", "known_error": "It was 4% from the measured density (root mean square) in 45 oxide glasses and dense films.", "g_per_cm3": 5.2}, "thermal_conductivity": {"method": "Calculated by the harmonic theory of Allen and Feldman, in r²SCAN+rVV10 without spin, by our plane-wave PAW DFT code. That relaxed the cell's atoms again at its volume, to 0.003 eV/Å, and found its force constants by perturbation theory, at 500 eV and Γ. They were interpolated to 4×4×4 wavevectors, with the long-ranged forces of the Born charges. A mode's diffusivity sums its couplings to the others by the heat flux, and we gave that sum's delta function a Gaussian's standard deviation of 1.2 meV, which is four spacings of the lower half of the modes. The modes have Bose–Einstein statistics, and the structure is frozen at every temperature. Anharmonicity, the long free paths of sound waves, any electrons' heat and a film's interfaces are left out.", "known_error": "It usually reads low, and it failed its check on films. For about 55 bulk oxide glasses at room temperature, it gave a median 0.8 of the measured value, and 0.65 to 1.1 for eight in ten. About a quarter of those were measured as diffusivities, which we multiplied by our own heat capacities. For 19 oxide and nitride films the median was 0.8 too, but that range was 0.5 to 1.6, and it predicted the changes between one laboratory's films no better than assuming none. In–Zn and In–Ga–Zn oxides read 0.45 to 0.75, and no oxide of Hf or Zr could be checked. Other temperatures are nearly unchecked, and the cold values can be much lower still, as Si₃N₄'s was at 100 K.", "cautions": ["Some of these results are doubtful; see the notes after them."], "at_300_k_w_per_m_k": 0.622, "along_x_y_and_z_at_300_k_w_per_m_k": [0.629, 0.634, 0.602], "by_temperature_w_per_m_k": {"100 K": 0.371, "150 K": 0.474, "200 K": 0.542, "250 K": 0.588, "300 K": 0.622, "400 K": 0.664, "500 K": 0.689, "600 K": 0.704}, "notes_on_the_results": {"cautions": ["In this cell, some interpolated modes away from Γ are imaginary, and are left out."]}}, "dielectric_response": {"method": "Perturbation theory in r²SCAN+rVV10 by our DFT code, on a shifted 2×2×2 mesh, with the ions' part from the harmonic modes at Γ. One soft mode can dominate that part in a cell.", "known_error": "These weren't themselves checked against measurements. In 356 oxide cells both constants were a median 2% above those of a method in VASP, whose static constant erred by about 25% against measured oxides. That one was 1.6 to 1.8 times too high for five of nine films with much La or Zr, and only 0.4 to 0.6 of the four highest measured constants, those of Nb₂O₅, SrTa₂O₆, LaLuO₃ and a bismuth borate.", "electronic_dielectric_constant": 3.51, "static_dielectric_constant": 12.9, "mean_born_charges_e": {"In": 3.21, "O": -1.9, "Si": 3.34, "Sn": 3.93}}, "run_times": ["r²SCAN+rVV10 relaxation, perturbation theory with a field and Allen–Feldman sums in our DFT code (102 atoms): 626 s on 16 vCPUs (AMD EPYC)."]}